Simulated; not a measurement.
{"formula": "AgNiSe2", "space_group": "P6_3/mmc", "property": "magnetic ground state among collinear orders", "method": {"name": "r²SCAN", "program": "dft", "known_error": "On metals of V to Ni other than oxides and halides in our tests, it told rightly whether a magnet has a net moment or is an antiferromagnet in 82 of 96, made strong magnets' net moments 14% too large on average, and gave moments to 13 of 22 that have no magnetic order. Its competing phases and elements may have used any of our builds. Put on one zero, their energies agreed within 0.13 meV per atom in nine of ten, but about one magnetic run in fifty ended in another state."}, "notes": ["The moments are spins alone, and a site's is that within a sphere whose radius is about 0.4 of its atom's shortest bond.", "Plain r²SCAN's moments in the antiferromagnetic metals that we tested were about right where the measured ones are large, but 1 to 2 μB too high where those are about 2 μB or less. Plain r²SCAN also gives moments, small or large, to many metals that have no magnetic order.", "Without a U, r²SCAN can turn an insulating sulfide or selenide with moments into a metal, as r²SCAN did GaV₄S₈ in our tests, though most such metals had no gap in HSE06 either."], "caution": "Some of these results are doubtful; see the notes after them.", "values": {"magnetic_order": "antiferromagnetic", "kind_of_order_is_decided_in_this_method": true, "net_moment_μB_per_formula_unit": 0.0, "site_moments_μB": {"Ni": [0.8, -0.8]}, "list_of_orders": [{"order": "the ground state's order (spins opposed in none of the Ni–Ni pairs at 3.57 Å and all at 7.54 Å)", "energy_meV_per_magnetic_atom": -13.8}, {"order": "spins opposed in none of the Ni–Ni pairs at 3.57 Å and half at 7.54 Å", "energy_meV_per_magnetic_atom": -8.8}, {"order": "parallel spins", "energy_meV_per_magnetic_atom": 0}, {"order": "spins opposed in 2/3 of the Ni–Ni pairs at 3.57 Å and all at 7.54 Å", "energy_meV_per_magnetic_atom": 20}]}, "structure": {"cell": {"a": 3.561, "c": 15.085}, "sites": [["Ag", "2c", "1/3", "2/3", 0.25], ["Ni", "2a", 0, 0, 0], ["Se", "4f", "1/3", "2/3", 0.085]], "relaxed_in": "r²SCAN", "starting_structure": "a calculated one from the Alexandria database"}, "ground_state": {"method": "r²SCAN", "program": "dft", "energy_above_hull_meV_per_atom": 59}, "notes_on_the_results": {"notes": ["By their coarse meshes of k-points, the list's energies can be several meV off.", "Spins are parallel out to 7.12 Å, and opposed in all of the Ni–Ni pairs at 7.54 Å and in all at 8.34 Å. The spins form alternating (001) layers, 7.5 Å apart.", "This is the lowest state found from nine collinear starts. The list's distances and energies, per Ni, are from rougher runs with fewer k-points, on the structure relaxed from parallel spins. With the two compared states relaxed and with the full k-points, this state lies 21 meV per Ni below parallel spins. The list leaves out further states, from +30 up.", "The Ni ions lie on a symmetry axis and, by a rough count from the net moment, may have their d level partly filled, and no run started from a Jahn–Teller distortion that alternates from ion to ion. So r²SCAN could have missed a gap that needs such a distortion, or an order of the orbitals or charges."]}}